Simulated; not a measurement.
{"material": "amorphous SiO₂/largely crystalline HfO₂ with an oxide layer of 50% Ga and 50% Nb", "family": "dipole layers between amorphous silica and largely crystalline hafnia", "design": {"dopant": "Ga", "codopant": "Nb", "share": 50}, "added_cations_1e14_per_cm2": {"Ga": 3.63, "Nb": 3.63}, "method": "Learned potentials made this structure. NEP89 quenched the two films, and PET-MAD relaxed them, and then, with every mass set to 25 u, melted the middle of the stack at 5000 K, held it at 3200 K for 4.5 ps, cooled it to 1400 K in 9 ps and then to 100 K, and relaxed it. r²SCAN at 500 eV (PAW, Γ point, dipole correction) then relaxed it for up to 12 steps, towards 0.12 eV/Å. Atoms tagged 0 stayed where the potentials put them, and those tagged 2 moved as one body. The undoped stacks' and crystalline oxides' values were calculated beforehand in the DFT code, with the same PAW files. A threshold shift is the vacuum step of a blank, which is the same stack with a layer of HfO₂, less this stack's.", "check_against_measurements": "This method missed its check: for six elements, differences between mean shifts were 0.32 V off, where 0.25 was allowed and predicting no change gives 0.44. That supports a large change's direction, and not its size. The other quantities are unchecked. No measured shift was compared for Ga. No measured shift was compared for Nb.", "limits": "There is no silicon channel, gate metal or fixed charge, and the layer was put at the interface by hand. The potentials have no explicit long-range electrostatics. PET-MAD's energies favour large dipoles more than r²SCAN's do, so it probably exaggerates differences between layers. The slab's free faces can set its gap. The melt's height is fixed by an assumed volume for each oxide, which the added thickness mostly repeats.", "note": "This is one small glass. Its step scatters from glass to glass by 0.6 to 1.2 V, depending on the layer, so only the mean of many is a prediction. A state's shares are as the DFT code divides it among the atoms, and another division would give other shares.", "zero_of_the_shifts": "The blank only adds HfO₂ to HfO₂, which should shift nothing, yet its vacuum step lies 0.26 ± 0.05 V from that of the stack with no layer, for an unknown cause. So the zero of these shifts is unsure by about that much, and those from the blank were mostly more negative than the measured ones. This layer's mean shift is negative from the blank and positive from the stack with no layer, so the calculation doesn't show which way it moves a threshold.", "threshold_shift_of_all_cells_V": {"mean": -0.053, "standard_error": 0.07, "cells": 127, "mean_from_the_stack_with_no_layer": 0.209}, "r2SCAN": {"vacuum_step_hafnia_less_silica_eV": -0.504, "slab_gap_eV": 2.268, "highest_filled_state_shares": {"O": 0.95, "Si": 0.0, "Hf": 0.05, "Nb": 0.0, "Ga": 0.0}, "lowest_empty_state_shares": {"O": 0.33, "Si": 0.01, "Hf": 0.01, "Nb": 0.62, "Ga": 0.02}, "threshold_shift_V": -1.495, "largest_force_left_eV_per_angstrom": 0.073, "dopants": {"Ga": {"effective_coordination_number": 3.97, "oxygen_bond_angstrom": 1.871, "share_of_its_oxygens_on_Si": 0.29, "share_of_its_oxygens_on_Hf": 0.29}, "Nb": {"effective_coordination_number": 3.9, "oxygen_bond_angstrom": 1.886, "share_of_its_oxygens_on_Si": 0.12, "share_of_its_oxygens_on_Hf": 0.56}}, "Si_O_Si_bridges": 45, "oxygens_on_one_Si": 6, "O_O_bonds": 0}, "HSE06_on_that_structure": {"vacuum_step_hafnia_less_silica_eV": -0.514, "slab_gap_eV": 3.277}, "structure_from_the_learned_potentials": {"cell_angstrom": [10.5, 10.5, 29.0], "elements": "O O O O Si O O Si O O O Si O O Si O O Si O O O O O O O O O O Si O Si O Si O O Si O Si O O O O Si O Si O O Si O O Si Si Si O O Si O O O O O Si Si O Si Si O Si Si Si O O O O O O O O O O O Hf Hf O Hf Hf O O O O O O O O O O O O O Hf O Hf O Hf O O O Hf O O O O Hf O O O O O Hf O Hf O Hf Hf Hf Hf Hf Hf Hf Hf O O O Hf Hf O O Hf O O O Hf O Hf O Nb O O O Ga O O O O Nb O Ga Nb O O Ga O O Ga O O Nb O", "tags": "101111010100111100110011010010011000100010010101010101110000000101001001112111112221212111222121222222121211122211112212112111112122122222221112111111111111111111111111", "positions_angstrom": [[0.914, 1.835, 9.847], [8.316, 8.392, 5.344], [5.218, 4.103, 11.314], [0.231, 3.017, 12.089], [0.126, 4.292, 13.083], [9.403, 5.199, 12.616], [6.318, 6.711, 5.165], [4.164, 3.528, 10.192], [1.421, 1.264, 5.419], [6.602, 0.68, 10.134], [6.534, 1.057, 5.844], [5.37, 5.598, 5.857], [4.487, 9.648, 10.24], [4.269, 4.752, 9.138], [8.818, 8.879, 11.353], [1.549, 5.078, 13.197], [9.181, 1.003, 5.485], [1.27, 0.757, 8.716], [7.987, 10.017, 12.128], [8.952, 1.512, 10.919], [0.269, 9.429, 5.62], [5.67, 9.144, 5.652], [8.479, 7.564, 12.169], [3.462, 7.427, 9.091], [2.613, 5.385, 7.46], [10.236, 3.724, 14.576], [7.86, 4.992, 8.021], [8.038, 2.604, 7.202], [5.299, 5.608, 11.966], [3.978, 0.631, 5.62], [2.709, 4.539, 6.076], [8.856, 5.986, 10.137], [3.92, 8.132, 10.487], [3.137, 3.019, 6.373], [5.168, 0.045, 7.917], [8.206, 8.943, 8.244], [1.476, 9.868, 9.53], [0.126, 0.5, 6.002], [1.202, 4.577, 5.483], [2.591, 0.856, 7.789], [4.152, 5.453, 13.186], [9.595, 8.329, 7.665], [6.825, 8.054, 5.926], [4.885, 7.015, 11.198], [2.78, 1.459, 6.288], [4.455, 1.985, 9.68], [8.992, 4.563, 5.682], [8.384, 6.043, 11.708], [10.44, 6.802, 5.691], [4.383, 0.169, 13.414], [10.389, 5.257, 6.164], [1.412, 9.439, 11.083], [3.793, 6.082, 8.3], [10.419, 9.007, 11.417], [9.585, 3.643, 9.712], [7.536, 0.923, 11.438], [3.939, 5.173, 5.188], [8.042, 10.459, 7.678], [7.034, 8.044, 7.555], [0.086, 0.824, 7.615], [4.993, 6.322, 7.257], [9.786, 8.22, 6.05], [7.77, 4.099, 6.671], [8.26, 8.867, 9.834], [9.235, 4.966, 8.89], [5.135, 0.484, 9.484], [6.305, 4.276, 6.013], [5.329, 0.082, 6.294], [10.184, 2.504, 10.644], [7.97, 1.132, 6.566], [10.423, 5.112, 7.798], [2.542, 8.295, 11.366], [4.846, 8.454, 17.722], [8.332, 0.935, 15.125], [5.748, 7.042, 23.781], [1.993, 8.637, 17.966], [4.642, 3.534, 20.196], [9.79, 7.068, 20.067], [10.004, 10.253, 20.077], [7.06, 3.501, 20.01], [8.511, 1.79, 22.019], [1.791, 8.787, 23.407], [4.377, 0.038, 22.308], [3.341, 6.541, 16.274], [9.624, 3.54, 22.308], [6.03, 5.318, 19.727], [5.789, 5.285, 21.825], [7.86, 1.728, 18.373], [6.783, 1.701, 12.613], [10.025, 8.559, 17.996], [8.19, 7.036, 23.833], [2.938, 0.038, 23.832], [3.262, 5.288, 22.02], [10.042, 5.468, 18.09], [0.497, 7.04, 23.779], [8.673, 6.365, 16.142], [5.748, 3.538, 23.783], [0.54, 8.786, 21.822], [2.938, 3.538, 23.835], [1.79, 5.288, 23.407], [8.189, 0.037, 23.831], [7.043, 8.787, 23.408], [6.89, 5.653, 12.191], [1.791, 1.786, 23.407], [9.806, 3.77, 20.155], [0.539, 5.288, 21.821], [9.671, 8.894, 15.287], [9.987, 1.777, 15.598], [4.564, 7.145, 20.102], [3.261, 1.789, 22.019], [8.513, 8.787, 22.018], [8.51, 5.289, 22.017], [0.686, 8.535, 19.691], [10.261, 0.516, 17.161], [4.454, 7.898, 14.476], [5.469, 2.167, 15.191], [8.189, 3.539, 23.835], [5.789, 1.78, 21.825], [8.54, 7.061, 18.236], [0.538, 1.779, 21.823], [3.353, 3.717, 18.615], [7.069, 7.277, 19.589], [7.041, 1.786, 23.409], [3.289, 6.992, 18.376], [0.764, 9.318, 16.298], [0.842, 5.158, 19.755], [8.593, 3.608, 18.67], [8.784, 10.424, 18.555], [4.376, 3.539, 22.311], [6.116, 1.668, 19.798], [2.938, 7.038, 23.833], [5.789, 8.786, 21.825], [9.629, 3.286, 16.886], [9.627, 0.039, 22.306], [7.041, 5.288, 23.409], [3.261, 8.788, 22.018], [0.498, 3.54, 23.777], [4.376, 7.04, 22.308], [5.748, 0.039, 23.781], [0.497, 0.038, 23.779], [3.614, 10.475, 15.963], [5.719, 8.866, 19.637], [1.941, 3.528, 19.899], [9.627, 7.039, 22.306], [1.936, 8.527, 14.732], [2.638, 0.589, 13.705], [2.148, 5.296, 18.134], [7.682, 9.023, 17.448], [7.157, 10.329, 19.818], [2.978, 4.011, 12.719], [1.775, 0.165, 12.106], [7.486, 5.233, 18.25], [1.933, 6.969, 19.979], [4.913, 1.975, 18.129], [4.218, 1.703, 16.429], [0.931, 6.155, 15.502], [4.859, 8.961, 15.936], [2.885, 6.898, 14.61], [4.655, 5.298, 18.296], [6.326, 9.803, 15.13], [6.11, 0.834, 14.034], [2.767, 3.559, 10.988], [2.846, 2.413, 13.694], [8.076, 9.608, 15.656], [1.108, 0.604, 15.013], [4.675, 0.06, 20.148], [10.058, 5.206, 16.133], [2.856, 2.88, 16.718]]}, "structure_after_r2SCAN": {"cell_angstrom": [10.5, 10.5, 29.0], "elements": "O O O O Si O O Si O O O Si O O Si O O Si O O O O O O O O O O Si O Si O Si O O Si O Si O O O O Si O Si O O Si O O Si Si Si O O Si O O O O O Si Si O Si Si O Si Si Si O O O O O O O O O O O Hf Hf O Hf Hf O O O O O O O O O O O O O Hf O Hf O Hf O O O Hf O O O O Hf O O O O O Hf O Hf O Hf Hf Hf Hf Hf Hf Hf Hf O O O Hf Hf O O Hf O O O Hf O Hf O Nb O O O Ga O O O O Nb O Ga Nb O O Ga O O Ga O O Nb O", "tags": "101111010100111100110011010010011000100010010101010101110000000101001001112111112221212111222121222222121211122211112212112111112122122222221112111111111111111111111111", "positions_angstrom": [[1.021, 1.936, 9.771], [8.316, 8.392, 5.344], [5.427, 4.189, 11.184], [0.291, 3.077, 12.024], [0.331, 4.426, 12.924], [9.666, 5.402, 12.459], [6.318, 6.711, 5.165], [4.272, 3.522, 10.235], [1.421, 1.264, 5.419], [6.686, 0.678, 10.064], [6.534, 1.057, 5.844], [5.37, 5.598, 5.857], [4.545, 9.663, 10.235], [4.162, 4.753, 9.182], [8.881, 8.967, 11.358], [1.782, 5.133, 13.037], [9.181, 1.003, 5.485], [1.27, 0.757, 8.716], [8.037, 10.113, 12.11], [9.12, 1.422, 10.771], [0.269, 9.429, 5.62], [5.67, 9.144, 5.652], [8.5, 7.65, 12.141], [3.506, 7.44, 9.09], [2.613, 5.385, 7.46], [10.424, 3.97, 14.433], [7.86, 4.992, 8.021], [8.038, 2.604, 7.202], [5.455, 5.641, 11.933], [3.978, 0.631, 5.62], [2.709, 4.539, 6.076], [8.889, 6.06, 10.068], [3.991, 8.144, 10.48], [3.137, 3.019, 6.373], [5.168, 0.045, 7.917], [8.206, 8.943, 8.244], [1.467, 9.889, 9.549], [0.126, 0.5, 6.002], [1.202, 4.577, 5.483], [2.591, 0.856, 7.789], [4.365, 5.478, 13.182], [9.595, 8.329, 7.665], [6.825, 8.054, 5.926], [4.99, 7.05, 11.18], [2.78, 1.459, 6.288], [4.564, 2.014, 9.634], [8.992, 4.563, 5.682], [8.494, 6.136, 11.657], [10.44, 6.802, 5.691], [4.592, 0.434, 13.214], [10.389, 5.257, 6.164], [1.483, 9.48, 11.113], [3.793, 6.082, 8.3], [10.486, 9.066, 11.474], [9.564, 3.662, 9.73], [7.653, 0.992, 11.324], [3.939, 5.173, 5.188], [8.042, 10.459, 7.678], [7.034, 8.044, 7.555], [0.086, 0.824, 7.615], [4.993, 6.322, 7.257], [9.786, 8.22, 6.05], [7.77, 4.099, 6.671], [8.329, 8.918, 9.832], [9.235, 4.966, 8.89], [5.193, 0.498, 9.477], [6.305, 4.276, 6.013], [5.329, 0.082, 6.294], [10.268, 2.526, 10.592], [7.97, 1.132, 6.566], [10.423, 5.112, 7.798], [2.605, 8.302, 11.366], [4.885, 8.748, 17.488], [8.366, 1.191, 14.832], [5.77, 7.359, 23.516], [2.042, 8.967, 17.713], [4.684, 3.795, 19.914], [9.81, 7.396, 19.804], [10.003, 10.566, 19.818], [7.086, 3.828, 19.74], [8.533, 2.107, 21.753], [1.813, 9.104, 23.142], [4.399, 0.356, 22.043], [3.397, 6.839, 16.034], [9.647, 3.858, 22.043], [6.084, 5.652, 19.465], [5.811, 5.602, 21.56], [7.862, 2.039, 18.118], [6.982, 1.946, 12.404], [10.069, 8.859, 17.74], [8.212, 7.354, 23.568], [2.961, 0.355, 23.566], [3.284, 5.606, 21.754], [10.12, 5.816, 17.828], [0.52, 7.357, 23.514], [8.774, 6.579, 15.831], [5.77, 3.855, 23.518], [0.563, 9.104, 21.557], [2.961, 3.855, 23.57], [1.812, 5.605, 23.142], [8.212, 0.355, 23.566], [7.065, 9.104, 23.143], [7.045, 5.678, 12.195], [1.813, 2.103, 23.142], [9.829, 4.107, 19.878], [0.561, 5.606, 21.556], [9.76, 9.142, 15.004], [10.038, 2.059, 15.379], [4.592, 7.459, 19.86], [3.284, 2.106, 21.754], [8.535, 9.104, 21.753], [8.532, 5.606, 21.752], [0.713, 8.864, 19.44], [10.228, 0.801, 16.932], [4.516, 8.187, 14.263], [5.697, 2.549, 14.988], [8.212, 3.857, 23.57], [5.811, 2.097, 21.56], [8.582, 7.369, 17.994], [0.56, 2.096, 21.558], [3.398, 4.044, 18.337], [7.1, 7.599, 19.326], [7.064, 2.103, 23.144], [3.318, 7.321, 18.159], [0.792, 9.635, 16.071], [0.885, 5.47, 19.508], [8.616, 3.911, 18.402], [8.766, 10.723, 18.318], [4.398, 3.856, 22.046], [6.077, 2.025, 19.499], [2.961, 7.355, 23.568], [5.812, 9.103, 21.56], [9.696, 3.594, 16.661], [9.649, 0.356, 22.041], [7.064, 5.605, 23.144], [3.284, 9.105, 21.753], [0.521, 3.857, 23.512], [4.399, 7.357, 22.043], [5.771, 0.356, 23.516], [0.52, 0.356, 23.514], [3.759, 10.817, 15.708], [5.731, 9.196, 19.415], [1.976, 3.848, 19.615], [9.649, 7.356, 22.041], [2.14, 9.0, 14.487], [2.862, 0.517, 13.692], [2.184, 5.649, 17.88], [7.735, 9.278, 17.178], [7.142, 10.651, 19.546], [3.22, 3.966, 12.9], [1.942, 0.206, 12.072], [7.541, 5.559, 17.989], [1.959, 7.305, 19.743], [4.885, 2.293, 17.765], [4.222, 2.167, 16.003], [1.014, 6.6, 15.181], [4.963, 9.272, 15.726], [2.962, 7.183, 14.388], [4.699, 5.628, 18.056], [6.425, 10.042, 14.896], [6.426, 1.184, 13.945], [3.014, 3.376, 11.21], [3.1, 2.441, 13.971], [8.167, 9.821, 15.392], [1.148, 0.897, 14.876], [4.668, 0.385, 19.874], [10.209, 5.53, 15.903], [2.915, 3.387, 16.423]]}, "run_times": ["melt and quench of 2 cells with the learned potential PET-MAD, 64 runs (168 atoms): 3,096 to 5,842 s each on 4 vCPUs (AMD EPYC, Intel Xeon).", "r²SCAN relaxation, 127 runs (168 atoms): 116 to 860 s each on 16 vCPUs (AMD EPYC, Intel Xeon).", "HSE06 single point, 4 runs (168 atoms): 423 to 811 s each on 16 vCPUs (AMD EPYC, Intel Xeon)."]}